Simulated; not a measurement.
{"reaction": "RhI3 → RhI2 + I", "what": "Loss of I from rhodium triiodide as a radical, in the gas", "about": "Each species is calculated as one uncharged molecule in vacuum, in its lowest form found, whatever its form in a real solid, liquid or vapour. Molecules are chosen to fill series, and some have never been made.", "series": ["Loss of I from MI3 as a radical, in the gas", "Loss of X from RhX3 as a radical, in the gas", "Loss of I from RhIₙ as a radical, in the gas"], "method": {"program": "The DFT code, in Gaussian basis sets, with all electrons and scalar relativity (X2C).", "structures": "Shapes, conformers and spins were searched with the learned potential OrbMol-v2. The lowest few of each spin were then relaxed in PBE0-D3(BJ), which also gave the harmonic vibrations. That used x2c-TZVPPall on C and H, and the energies' basis on other atoms.", "energies": "Single points on those structures, each with a search for lower electronic states, in x2c-TZVPPall (quadruple zeta from K on) with added diffuse functions, and with no counterpoise correction. Open shells are unrestricted, and so is a singlet where that lowers it. Each species has the spin that is lowest in ωB97M-V, which is the main method. ωB97M(2) is a double hybrid. Its second-order term can fail badly for a partly filled d shell, above all in the first row.", "CCSD(T)": "On restricted Hartree–Fock orbitals, in x2c-TZVPPall, plus MP2's change on going to x2c-QZVPPall with added diffuse functions. Hf to Hg instead have cc-pwCVTZ-PP and cc-pwCVQZ-PP, with core potentials. The valence is correlated, with any shells just under it, and the rest is frozen. It isn't extrapolated to a complete basis. Where CCSD(T)'s reference wasn't Hartree–Fock's lowest determinant, both runs of MP2 kept that reference, by maximum overlap. ", "thermal_terms": "An ideal gas at 1 bar, of rigid rotors with PBE0-D3(BJ)'s unscaled harmonic vibrations. The entropy of modes under about 100 cm⁻¹ is damped by Grimme's formula. Only one conformer counts, so entropies and free energies of floppy molecules are rough. All the methods share these terms, and the spin–orbit shift.", "charges_and_bond_orders": "Intrinsic charges and spin populations come from the DFT code's own form of intrinsic atomic orbitals, and bond orders are Wiberg–Mayer indices in similar orbitals.", "spin_orbit_coupling": "Its shift is that of self-consistent two-component PBE0, in a triple-zeta basis with spin–orbit core potentials on heavy atoms. A light degenerate radical has its first-order lowering instead, and a free F, Cl or Br atom has its hydride's shift plus that lowering (an atom's from the DFT code's built-in PBE atom)."}, "check_against_measurements": "This reaction counts as unchecked, as the check had too few cases like it. On 30 measured transition metals' bond enthalpies (nearly all to F, Cl or methyl, and none of them to Zr or Hf), ωB97M-V is off by a mean of 18 kJ/mol (4.8%), and passes the marks that were set beforehand.", "check_of_the_search": "Of 139 random reactions that were searched again, with 2.5 times the effort and other random starts, 0 of 263 species and 2 of 32 saddles came out over 4 kJ/mol lower. The largest fall in a barrier was 41 kJ/mol (13%). The reaction enthalpies moved by a mean of 0.1 kJ/mol (0.04%). That leaves out 1 whose repeat hadn't ended.", "doubts": ["Some of these results are doubtful; see the notes after them."], "products_less_reactants": {"enthalpy_at_298_K_kJ_per_mol": {"ωB97M-V": 144.5, "PBE0-D3(BJ)": 161.8, "r²SCAN-D4": 176.5, "ωB97M(2)": 195.8, "CCSD(T)": 187.0}, "agreement": "The 5 values agree on its sign. They span 51 kJ/mol, or 35% of ωB97M-V's.", "its_parts_kJ_per_mol": {"ωB97M-V electronic energy": 182.5, "spin–orbit shift": -37.6, "PBE0-D3(BJ) zero-point energy": -2.4, "heating to 298 K": 2.0}, "PBE0-D3(BJ)_entropy_at_298_K_J_per_mol_K": 130, "ωB97M-V_Gibbs_energy_at_1_bar_kJ_per_mol": {"298 K": 106, "500 K": 79, "700 K": 52}, "D3(BJ)_dispersion's_part_of_PBE0's_value_kJ_per_mol": 12.6}, "the_broken_bond_in_PBE0-D3(BJ)": {"ligand": "I", "distances_Å": {"Rh–I": 2.46}, "bond_order": 0.93, "relaxed_force_constant_N_per_m": 204, "ligand's_intrinsic_charge_e": -0.11, "ligand's_Bader_charge_e": -0.08, "electronic_energy_to_part_the_unrelaxed_fragments_kJ_per_mol": 237, "their_relaxation_afterwards_kJ_per_mol": {"the rest": -38, "the ligand": 0}}, "ceilings_on_the_rate": {"method": "A rough ceiling, as no path was searched: the equilibrium constant, times the rate at which the two products would rejoin if every collision of hard spheres 5 Å across did so, and at most kT/h. A barrier to rejoining, a change of spin or the need to line up makes the real rate lower, perhaps by powers of ten. It's the forward rate alone, in the high-pressure limit, so a small molecule at a reactor's pressure can be far slower, and a surface far faster. The rates aren't checked against measurements, and an error of 10 kJ/mol changes one 8-fold at 300 °C. The methods share their entropies, whose error can be tenfold too, and isn't in the spread.", "200 °C": {"log10_of_the_rate_per_s": {"ωB97M-V": 0.5, "PBE0-D3(BJ)": -1.4, "r²SCAN-D4": -3.0, "ωB97M(2)": -5.2, "CCSD(T)": -4.2}, "spread_across_methods_in_powers_of_ten": 5.7, "in_ωB97M-V": {"set_by": "the products' parting", "ΔH_kJ_per_mol": 145, "log10_of_the_prefactor_of_exp(−ΔH/RT)_per_s": 16.5}}, "300 °C": {"log10_of_the_rate_per_s": {"ωB97M-V": 3.3, "PBE0-D3(BJ)": 1.7, "r²SCAN-D4": 0.3, "ωB97M(2)": -1.4, "CCSD(T)": -0.6}, "spread_across_methods_in_powers_of_ten": 4.7, "in_ωB97M-V": {"set_by": "the products' parting", "ΔH_kJ_per_mol": 145, "log10_of_the_prefactor_of_exp(−ΔH/RT)_per_s": 16.4}}, "400 °C": {"log10_of_the_rate_per_s": {"ωB97M-V": 5.2, "PBE0-D3(BJ)": 3.9, "r²SCAN-D4": 2.7, "ωB97M(2)": 1.2, "CCSD(T)": 1.9}, "spread_across_methods_in_powers_of_ten": 4.0, "in_ωB97M-V": {"set_by": "the products' parting", "ΔH_kJ_per_mol": 145, "log10_of_the_prefactor_of_exp(−ΔH/RT)_per_s": 16.4}}}, "species": [{"species": "RhI3", "name": "rhodium triiodide", "formula": "I3Rh", "spin": "singlet", "spins_tried": ["singlet", "triplet", "quintet"], "electronic_energies_of_other_low_spins_over_this_one_kJ_per_mol": {"triplet": {"ωB97M-V": 32.4, "PBE0-D3(BJ)": 11.5, "r²SCAN-D4": 0.3, "ωB97M(2)": 37.9}, "quintet": {"ωB97M-V": 56.3, "PBE0-D3(BJ)": 27.5, "r²SCAN-D4": 8.3, "ωB97M(2)": 59.8}}, "starts_relaxed": {"by the learned potential": 54, "by DFT, until clearly higher": 15}, "in_PBE0-D3(BJ)": {"bonds_to_the_centre": [{"ligand": "I", "count": 3, "distances_Å": {"Rh–I": 2.46}, "bond_order": 0.93, "relaxed_force_constant_N_per_m": 204, "ligand's_intrinsic_charge_e": -0.11}], "angles_degrees": {"I–Rh–I": [102]}, "centre's_charge_e": {"intrinsic": 0.32, "Bader": 0.25}, "dipole_moment_D": 1.09, "highest_filled_level_eV": -7.19, "orbital_gap_eV": 2.91, "zero_point_energy_kJ_per_mol": 5.4, "entropy_at_298_K_J_per_mol_K": 381, "strongest_harmonic_infrared_bands_[cm⁻¹,km/mol]": [[226, 2], [256, 15]], "atoms_Å": "Rh 0.000 0.000 0.000; I 0.325 -2.290 -0.839; I -2.269 0.502 -0.807; I 1.379 1.299 -1.570"}}, {"species": "RhI2", "name": "rhodium diiodide", "formula": "I2Rh", "spin": "quartet", "⟨S²⟩_in_ωB97M-V": 3.762, "spins_tried": ["doublet", "quartet"], "electronic_energies_of_other_low_spins_over_this_one_kJ_per_mol": {"doublet": {"ωB97M-V": 3.5, "PBE0-D3(BJ)": 13.6, "r²SCAN-D4": 20.5, "ωB97M(2)": 3.9}}, "starts_relaxed": {"by the learned potential": 18, "by DFT, until clearly higher": 6}, "in_PBE0-D3(BJ)": {"bonds_to_the_centre": [{"ligand": "I", "count": 2, "distances_Å": {"Rh–I": 2.516}, "bond_order": 0.94, "relaxed_force_constant_N_per_m": 172, "ligand's_intrinsic_charge_e": -0.31}], "angles_degrees": {"I–Rh–I": [180]}, "centre's_charge_e": {"intrinsic": 0.63, "Bader": 0.57}, "centre's_intrinsic_spin_population": 2.29, "dipole_moment_D": 0.0, "highest_filled_level_eV": -7.59, "orbital_gap_eV": 2.91, "zero_point_energy_kJ_per_mol": 2.9, "entropy_at_298_K_J_per_mol_K": 330, "strongest_harmonic_infrared_bands_[cm⁻¹,km/mol]": [[276, 74]], "atoms_Å": "Rh 0.000 0.000 0.000; I 2.375 -0.140 0.820; I -2.376 0.140 -0.818"}}, {"species": "I", "name": "iodine atom", "formula": "I", "smiles": "[I]", "spin": "doublet", "⟨S²⟩_in_ωB97M-V": 0.753}], "notes_on_the_results": {"doubts": ["ωB97M-V's reaction energy is 42 kJ/mol below CCSD(T)'s 225 (both electronic), so the main value is unsure.", "In ωB97M-V the doublet of RhI2 is only 4 kJ/mol higher, which is too little to be sure of its spin.", "CCSD(T) is unsure for RhI2, whose T1 diagnostic is 0.044.", "The DFT code warned of RhI2 in CCSD(T) (reference not lowest), so that method's value is less sure."]}, "run_times": ["search over shapes, conformers and spins, with the learned potential OrbMol-v2, 2 runs (3 to 4 atoms): 15 to 30 s each on 4 vCPUs (AMD EPYC).", "PBE0-D3(BJ) relaxations and vibrations, in the DFT code, 3 runs (1 to 4 atoms): 6 to 13,596 s each on 4 vCPUs (AMD EPYC).", "single points in four functionals, with PBE0's charges and bond orders, in the DFT code, 6 runs (1 to 4 atoms): 7 to 1,032 s each on 4 vCPUs (AMD EPYC).", "PBE0 single points without and with spin–orbit coupling, in the DFT code, 3 runs (1 to 4 atoms): 4 to 136 s each on 4 vCPUs (AMD EPYC).", "CCSD(T) in a triple-zeta basis, and MP2 in a quadruple-zeta one, in the DFT code (4 atoms): 165 s on 16 vCPUs (AMD EPYC).", "CCSD(T) in a triple-zeta basis, and MP2 in a quadruple-zeta one, in the DFT code, 2 runs (3 atoms): 432 to 690 s each on 8 vCPUs (AMD EPYC).", "CCSD(T) in a triple-zeta basis, and MP2 in a quadruple-zeta one, in the DFT code (1 atoms): 5 s on 4 vCPUs (AMD EPYC).", "PBE0-D3(BJ) single points of the two unrelaxed fragments, in the DFT code (3 atoms): 43 s on 4 vCPUs (AMD EPYC)."]}